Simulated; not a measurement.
{"property": "adsorption energy", "adsorbate": "W(NtBu)2(NMe2)2", "adsorbate_name": "bis(tert-butylimido)bis(dimethylamido)tungsten", "adsorbate_formula": "C12H30N4W", "surface": "Ru(0001), with a quarter layer of O in hcp hollows (2×2)", "series": ["Adsorption of compounds of W on Ru(0001), with a quarter layer of O in hcp hollows (2×2), changing the ligands", "Adsorption of W(NtBu)2(NMe2)2 on metals with adsorbed O, changing the metal, with its usual cover of O", "Adsorption of W(NtBu)2(NMe2)2 on the metals, nitrides and oxides that meet in selective deposition, changing the surface", "Adsorption of W(NtBu)2(NMe2)2 on Ru(0001), changing how the surface is ended"], "definition": "The energy of the slab with one adsorbate, less those of the relaxed clean slab and the free adsorbate, so that a negative one means binding. It has no zero-point, thermal or spin–orbit term.", "method": "Plane-wave PAW DFT, with a dipole correction and Gaussian smearing of 0.2 eV, extrapolated to none. r²SCAN+rVV10 relaxed the slabs at a cutoff of 570 eV with a shifted 2×2 mesh, and their energies are single points with a shifted 3×3 mesh. rev-vdW-DF2 and vdW-DF2 each relaxed the lowest structure and its references again, with no search of its own (so a looser form may be lower in it) and with the slab scaled to its own lattice, at 510 eV (570 for vdW-DF2). The free adsorbate is in a box, at Γ with 0.01 eV of smearing, relaxed from a conformer that the learned potential OrbMol chose. The DFT code's cutoffs are the middle of a smooth edge, and its single points have its search for lower electronic states. The slab's runs have no spin, and that with the adsorbate was tested for a magnetic state.", "slab": "The slab was cut from the bulk crystal, with 4 atomic layers. The lowest 2 are held at the bulk's places. Its pattern was then repeated in a wider cell. Its cell has 112 Ru and 7 O, and one adsorbate on one side, which is 0.57 per nm².", "search": "The learned potential PET-MAD with D3 and another learned potential proposed poses from 240 starts and 48 further moves. DFT took a few steps in 10 trials, and went on to relax 3. The search was for the whole molecule, and didn't look for its reactions, whose products may lie much lower. Starts were put in contact, so a barrier may lie between the gas and a structure here.", "known_errors": "This sort of face wasn't checked against measurements. On others r²SCAN+rVV10 mostly bound small adsorbates too strongly, with mean errors of 23% for atoms, radicals and CO on bare metals, 31% for other molecules there and 41% on bare conducting compounds. Against the RPA on its own structures, on Cu, Ru, Mo and TiN, r²SCAN+rVV10 bound molecules more strongly by 0.42 eV on average (44%, in 38 cases), and atoms and radicals by 0.45 eV (12%, in 17). rev-vdW-DF2 did so by 21% and 13%. In 70 random cases, two searches that were at least as thorough as this one differed by over 0.05 eV in five (by up to 1.2 eV, or about 50%), and in a sixth only one of them found a minimum with the molecule whole. So a lower structure is missed in a few per cent or more. In 25 cases, 1.3 to 2 times the area moved the energy by 0.02 eV on average (1%), and 0.19 at most. On ten metallic faces two more held layers moved CO's and O's energies by 0.06 eV on average (2%), and by 0.13 at most.", "adsorption_energy_eV": {"r²SCAN+rVV10": -3.25, "rev-vdW-DF2": -2.59, "vdW-DF2": -1.28}, "agreement": "The 3 functionals agree on the sign. They span 1.97 eV, or 61% of r²SCAN+rVV10's value.", "log10_of_the_desorption_rate_per_s": {"about": "Only an estimate, which takes the binding energy for the barrier. Its prefactor of 1e16 per second is assumed, and could be off by two or three powers of ten. Each 0.1 eV of error in the energy is about another, and r²SCAN+rVV10 mostly binds too strongly, so the true rate is probably higher, and may lie outside the range. A reaction may come first.", "150 °C": {"r²SCAN+rVV10": -23, "range_over_the_functionals": [-23, 1]}, "300 °C": {"r²SCAN+rVV10": -13, "range_over_the_functionals": [-13, 5]}}, "in_r²SCAN+rVV10": {"geometry": {"about": "A bond here is a distance within 0.4 Å of the sum of two covalent radii, or 0.3 Å with H.", "binding": "Its W is bonded to 1 O and 1 Ru of the surface; 2 of its N are each bonded to 1 Ru of the surface; 1 of its N is bonded to 2 Ru of the surface; 1 of its C is bonded to 1 Ru of the surface.", "bonds_to_the_surface": {"adsorbate W (which had bonds to 4 N) to surface Ru (which had 1 O among its neighbours)": {"ang": [2.66], "bond_index_ICOBI": [0.24]}, "adsorbate W (which had bonds to 4 N) to surface O (which had bonds to 3 Ru)": {"ang": [2.02], "bond_index_ICOBI": [0.6]}, "adsorbate N (which had bonds to 2 C and 1 W) to surface Ru": {"ang": [2.26, 2.27], "bond_index_ICOBI": [0.38, 0.37]}, "adsorbate N (which had bonds to 1 C and 1 W) to surface Ru (which had 1 O among its neighbours)": {"ang": [2.32, 2.33], "bond_index_ICOBI": [0.29, 0.29]}, "adsorbate C (which had bonds to 1 C and 3 H) to surface Ru": {"ang": [2.5], "bond_index_ICOBI": [0.1]}}, "height_of_its_lowest_N_over_the_outermost_O_ang": 0.89, "its_most_changed_bonds_free_and_adsorbed_ang": {"W–N": [[1.965, 2.231], [1.965, 2.23], [1.766, 1.943], [1.766, 1.761]], "C–N": [[1.436, 1.517], [1.45, 1.478], [1.451, 1.478], [1.45, 1.476]], "C–H": [[1.091, 1.109], [1.091, 1.109], [1.098, 1.081], [1.099, 1.09]]}, "largest_move_in_the_slab_but_for_H_ang": {"O": 0.26}, "shortest_distance_to_its_periodic_images_ang": 6.33}, "parts_of_the_energy_eV": {"straining_the_slab": 1.17, "straining_the_adsorbate": 3.72, "between_its_periodic_images_without_the_slab": 0.0, "joining_the_two_in_those_shapes": -8.14}, "rVV10's_term_within_the_whole_eV": -1.81, "bader_charges_e": {"net_on_the_adsorbate's_atoms": 0.26, "at_its_closest_bonds_before_and_after": {"adsorbate W (which had bonds to 4 N)": [2.5, 2.45], "surface O (which had bonds to 3 Ru)": [-0.93, -1.07], "adsorbate N (which had bonds to 2 C and 1 W)": [-1.22, -1.11], "adsorbate N (which had bonds to 1 C and 1 W)": [-1.24, -1.15]}}, "dipole_of_the_free_adsorbate_debye": 0.48, "work_function_clean_and_covered_eV": [5.29, 3.78], "d_band_centre_of_the_clean_site_from_the_fermi_level_eV": {"Ru": -1.81}, "other_relaxed_structures": [{"binding": "Its W is bonded to 1 O of the surface; 3 of its N are each bonded to 1 Ru of the surface.", "closest_bonds": ["adsorbate W (which had bonds to 4 N) to surface O (which had bonds to 3 Ru), 2.06 Å", "adsorbate N (which had bonds to 2 C and 1 W) to surface Ru (which had 1 O among its neighbours), 2.22 Å"], "energy_from_the_same_zero_eV": -3.06}], "structure": {"about": "In Å, from the slab's nearest atom, with z along the outward normal.", "cell_ang": [[14.271, 0.0, 0.0], [-7.136, 12.359, 0.0], [0.0, 0.0, 31.0]], "adsorbate": ["W -1.11 -1.28 1.10", "C -3.98 -2.70 2.63", "C -3.09 -3.56 1.74", "C -3.98 -4.59 1.07", "C -2.11 -4.33 2.63", "N -2.36 -2.72 0.71", "H -4.78 -2.23 2.05", "H -3.40 -1.93 3.13", "H -4.44 -3.34 3.39", "H -3.38 -5.31 0.49", "H -4.52 -5.21 1.79", "H -4.79 -4.09 0.49", "H -1.43 -3.65 3.13", "H -1.54 -5.06 2.05", "H -2.68 -4.87 3.39", "C -0.09 -1.93 4.96", "C -0.64 -0.71 4.21", "C -1.92 -0.24 4.93", "C 0.39 0.42 4.23", "N -0.95 -1.08 2.84", "H -0.81 -2.74 4.98", "H 0.84 -2.28 4.51", "H 0.13 -1.64 6.00", "H -2.33 0.65 4.46", "H -2.68 -1.02 4.92", "H -1.68 0.00 5.97", "H 1.33 0.11 3.77", "H 0.60 0.71 5.26", "H 0.02 1.30 3.70", "C 1.93 -1.55 1.49", "N 0.84 -2.34 0.89", "C 0.91 -3.63 1.61", "H 1.95 -0.52 1.12", "H 1.79 -1.52 2.57", "H 2.90 -2.02 1.28", "H 0.16 -4.33 1.25", "H 0.76 -3.47 2.69", "H 1.90 -4.07 1.47", "C -1.80 1.70 1.48", "N -2.44 0.50 0.89", "C -3.72 0.39 1.61", "H -0.79 1.87 1.10", "H -1.74 1.57 2.56", "H -2.41 2.59 1.28", "H -4.31 -0.44 1.25", "H -4.30 1.31 1.46", "H -3.54 0.27 2.68"], "nearest_atoms_of_the_slab": ["O 0.00 0.00 0.00", "O -0.92 -5.30 -0.21", "O -5.12 -1.67 -0.21", "Ru -4.02 -4.64 -1.43", "Ru -2.90 0.68 -1.32", "Ru 1.09 -2.77 -1.32", "Ru -3.39 -1.99 -1.23", "Ru -1.48 -3.64 -1.23", "O 4.17 -3.42 -0.21", "O -3.99 3.65 -0.21", "Ru -0.42 1.63 -1.39", "Ru 1.68 -0.18 -1.39", "Ru -6.12 -2.90 -1.38", "Ru -2.00 -6.48 -1.38", "Ru -0.92 -1.05 -1.54", "Ru -2.37 3.34 -1.35", "Ru 3.64 -1.87 -1.35", "Ru -4.42 -7.30 -1.36", "Ru -6.59 -5.42 -1.37", "Ru -5.56 -0.10 -1.36", "Ru 0.69 -5.52 -1.35", "O -6.03 -6.96 -0.21", "Ru -5.06 2.39 -1.34", "Ru 3.09 -4.67 -1.35", "Ru 0.04 4.16 -1.35", "Ru 4.11 0.63 -1.35"]}}, "as_the_other_functionals_relaxed_it": {"rev-vdW-DF2": {"lattice_longer_by_percent": 0.5, "bond_from_its_W_to_Ru_ang": 2.67}, "vdW-DF2": {"lattice_longer_by_percent": 3.6, "binding": "Its W is bonded to 1 O of the surface; 2 of its N are each bonded to 1 Ru of the surface.", "bond_from_its_W_to_O_ang": 2.3}}, "orbital_levels_from_the_vacuum_eV": {"about": "An empty level within 1.2 eV of the vacuum is left out.", "r²SCAN+rVV10": {"free_adsorbate": {"highest_filled": -4.67}}}, "runs_below": "They are those on the slab with its adsorbate, and any that ran out of memory. The references' had like inputs, and are left out with their warnings. The first steps were stopped after six on purpose, which the DFT code can call a failure.", "run_times": ["relaxations with a learned potential, and not DFT (166 atoms): 44 s on one shared H100.", "search for poses with the learned potential PET-MAD-S 1.6.0 and D3 (166 atoms): 2,400 s on 16 vCPUs (Intel Xeon).", "r²SCAN+rVV10 first steps from several poses in the DFT code, 3 runs (166 atoms): 1,093 to 4,079 s each on 16 vCPUs (AMD EPYC, Intel Xeon).", "r²SCAN+rVV10 relaxation, 3 runs (166 atoms): 880 to 1,463 s each on 16 vCPUs (AMD EPYC, Intel Xeon).", "r²SCAN+rVV10 single point (166 atoms): 2,909 s on 60 vCPUs (AMD EPYC).", "r²SCAN+rVV10 single point (166 atoms): 655 s on 32 vCPUs (Intel Xeon).", "rev-vdW-DF2 relaxation (166 atoms): 1,150 s on 16 vCPUs (Intel Xeon).", "rev-vdW-DF2 single point (166 atoms): 882 s on 32 vCPUs (Intel Xeon).", "vdW-DF2 relaxation (166 atoms): 1,270 s on 16 vCPUs (AMD EPYC).", "vdW-DF2 single point (166 atoms): 183 s on 32 vCPUs (AMD EPYC)."]}